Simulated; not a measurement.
{"formula": "Hf2MnSi2", "space_group": "C2/m", "property": "altermagnetism and spin splitting", "method": {"name": "r²SCAN", "program": "dft", "known_error": "Its classing of a given order agreed with a second analysis for all 137 antiferromagnets in our tests, so it is as sure as the calculated order and structure."}, "notes": ["These values belong to the calculated collinear order, which may well not be the real one, and another order would have others.", "The values leave out spin–orbit coupling.", "The remaining notes are on the crystal's structure and ground state.", "r²SCAN can give a metal moments that are too large, or that the real one lacks, and can choose the wrong order."], "structure": {"cell": {"a": 10.23, "b": 3.796, "c": 9.472, "beta": 118.7}, "sites": [["Hf", "4i", 0.0087, 0, 0.1786], ["Hf", "4i", 0.1935, 0, 0.6066], ["Mn", "4i", 0.2798, 0, 0.1278], ["Si", "4i", 0.3681, 0, 0.9332], ["Si", "4i", 0.4828, 0, 0.617]], "relaxed_in": "r²SCAN", "starting_structure": "a calculated one from the Open Quantum Materials Database"}, "values": {"is_altermagnet": false, "largest_spin_moment_within_a_sphere_μB": 2.6}, "ground_state": {"method": "r²SCAN", "program": "dft", "energy_above_hull_meV_per_atom": 42, "magnetic_order": "antiferromagnetic"}, "notes_on_the_results": {"notes": ["In the calculated order, spins are parallel out to 3.80 Å, and opposed in all of the Mn–Mn pairs at 5.03 Å and in all at 5.46 Å. The real crystal's pattern can be another.", "It isn't an altermagnet, since a translation takes one spin's atoms to the other's, which makes the two spins' bands the same at every k-point. None of the orders that were searched is one."]}}